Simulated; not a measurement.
{"formula": "BiSc6O12", "space_group": "R-3", "property": "Bader charges", "method": {"name": "r²SCAN, with Bader's analysis of the density", "program": "our DFT code", "known_error": "In our tests on over 100 crystals, our DFT code's and VASP's mean charges of an element differed by 0.01 e in the median, and by about 0.3 e at most, in perchlorates, where our DFT code's match a calculation with all the electrons."}, "notes": ["Sites are numbered by element in the order of the structure's list, and are given only where an element's atoms differ by 0.05 e or more.", "A Bader charge is not an oxidation state: in a salt it's usually smaller, and in an alloy it also counts how the atoms share the space.", "Our own script averages the atoms' charges, and gives any maximum of the density on a bond between two like atoms of a non-metal or metalloid to those atoms.", "Electrons between the atoms, as in an electride, count as an atom's unless the density has a maximum there.", "The values leave out spin–orbit coupling.", "The remaining notes are on the crystal's structure and ground state.", "Without a U, r²SCAN can turn an insulating oxide or halide with moments into a metal.", "r²SCAN can give a metal moments that are too large, or that the real one lacks, and can choose the wrong order."], "caution": "The crystal's structure or ground state is in some doubt; see the notes after the results.", "structure": {"cell": {"a": 9.409, "c": 8.756}, "sites": [["Bi", "3a", 0, 0, 0], ["Sc", "18f", 0.0328, 0.2478, 0.642], ["O", "18f", 0.0246, 0.202, 0.8799], ["O", "18f", 0.0253, 0.2124, 0.3925]], "relaxed_in": "r²SCAN", "starting_structure": "a calculated one from the Alexandria database"}, "values": {"mean_charges_e": {"Bi": 2.66, "Sc": 2.12, "O": -1.28}, "charges_of_unlike_sites_e": {"O1": -1.24, "O2": -1.32}, "mean_basin_volumes_Å3": {"Bi": 12.3, "Sc": 8.5, "O": 13.4}}, "ground_state": {"method": "r²SCAN", "program": "our DFT code", "energy_above_hull_meV_per_atom": 73, "magnetic_order": "ferromagnetic", "kind_of_order_is_decided_in_this_method": false}, "notes_on_the_results": {"notes": ["The remaining notes are on the crystal's structure and ground state.", "The magnetic order is undecided, since the lowest states are too close to rank with confidence.", "The ground state's Fermi level lies about 0.2 eV below a gap of about 2.8 eV, with 1 hole between them for every 19 atoms."]}, "run_times": {"this_property": ["Our DFT code, r²SCAN single point with Bader charges (19 atoms, 448 k-points, spin-polarised): 43 s on 16 vCPUs (AMD EPYC)."]}}